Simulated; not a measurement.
{"formula": "Ag2MnSnS4", "space_group": "I-4", "property": "refractive index and optical absorption", "method": {"name": "r²SCAN by independent particles, moved to HSE06's gap, without excitons, local fields, phonons or spin–orbit coupling", "program": "dft", "known_error": "We have no test on magnets, and in our tests on 54 other crystals with direct gaps over 1.2 eV, it missed the refractive index measured below the gap by 3% on average."}, "notes": ["In a magnet one shift for all transitions is crude, and those within an ion's own shell, which colour many such crystals, are missing.", "The onsets share the error of HSE06's gap. In our tests on eight chalcogenides of divalent manganese, HSE06 missed the measured gap by 0.3 eV on average, and was about 1 eV too narrow in the one oxide.", "The remaining notes are on the crystal's structure and ground state.", "r²SCAN can choose the wrong magnetic order, or give one to a crystal that really has none."], "caution": "The crystal's structure or ground state is in some doubt; see the notes after the results.", "values": {"refractive_index_at_long_wavelengths": 2.5, "electronic_permittivity": 6.25, "refractive_index_at_589_nm": 2.82, "refractive_index_at_589_nm_by_polarisation": {"across c": 2.84, "along c": 2.79}, "birefringence_at_long_wavelengths": 0.016, "birefringence_at_589_nm": 0.045, "abbe_number": null, "onset_of_direct_absorption_at_1_per_μm_eV": 1.83, "onset_above_band_gap_eV": 0.03, "onset_of_direct_absorption_at_10_per_μm_eV": 2.71, "direct_absorption_at_589_nm_per_μm": 5.1, "efficiency_of_an_ideal_solar_cell_0.5_μm_thick_by_direct_absorption_percent": 25.9}, "structure": {"cell": {"a": 5.824, "c": 11.134}, "sites": [["Ag", "2a", 0, 0, 0], ["Ag", "2c", 0, 0.5, 0.25], ["Mn", "2b", 0, 0, 0.5], ["Sn", "2d", 0, 0.5, 0.75], ["S", "8g", 0.2285, 0.2505, 0.6239]], "relaxed_in": "r²SCAN", "starting_structure": "a guess, made by putting other elements into another crystal's structure, and relaxing or resizing it with learned potentials"}, "ground_state": {"method": "r²SCAN", "program": "dft", "energy_above_hull_meV_per_atom": 0, "magnetic_order": "antiferromagnetic"}, "notes_on_the_results": {"notes": ["Every transition is moved up by 0.71 eV, which makes the least direct gap 1.80 eV, as in HSE06. That is also its band gap.", "The transition across r²SCAN's least direct gap is allowed: its Kane energy 2|p|²/m is 1.23 eV, as a mean over polarisations (0.00 across c and 3.7 along c). Another strong transition lies only 0.03 eV higher, and isn't counted.", "The polarisations' onsets lie close together: their spread, from where one reaches 1 per μm to where all do, is 0.03 eV.", "Up to 9 eV, the mean ε₂, smoothed, has peaks of 5.8 at 5.0 eV, 6.1 at 6.2 eV and 7.1 at 7.5 eV.", "Light of 589 nm lies above the direct gap, so the index there is the real part of a complex one, which we haven't tested and which can change fast with the wavelength. The mean index doesn't rise from 656 nm to 486, where it is 2.85 and 2.76, so it has no Abbe number.", "Sunlight (AM1.5G) offers 19.6 mA/cm² above the band gap of 1.80 eV, of which a film 500 nm thick on a mirror, with no reflection at its front, absorbs 18.7. With only the radiative loss of a perfect absorber with that gap, a film's efficiency would be 25.9%.", "The remaining notes are on the crystal's structure and ground state.", "Without a U, the gap in r²SCAN of a compound with moments on an open d shell can be several times too narrow."]}, "run_times": {"this_property": ["HSE06 single point with band energies (16 atoms, 18 k-points, bands at 4 k-points, spin-polarised): 65 s on 16 vCPUs (AMD EPYC).", "r²SCAN single point with independent-particle optics, 2 runs (16 atoms, 100 k-points, spin-polarised): 44 s (1 k-point for the optics, 34 empty bands) and 7.8 min (80 empty bands) on 16 vCPUs (AMD EPYC).", "Together these used 2.6 vCPU-hours."]}}